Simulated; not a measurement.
{"formula": "Ba6IrTe2I3", "space_group": "C2/m", "property": "Mössbauer parameters", "of": {"nucleus": "193Ir"}, "method": {"name": "r²SCAN+rVV10", "program": "our DFT code", "known_error": "In our tests its isomer shifts missed 7 measured ones by 0.12 mm/s on average, of a range of 2.5, but none was in an alloy."}, "notes": ["The parameters are for atoms at rest. They are calculated with harder PAW data than usual. Velocities are for the γ ray of 73 keV. The splitting has the sign of eQVzz, for the ground level's tabulated quadrupole moment Q of +751 mb (Stone, IAEA, INDC(NDS)-0833, 2021).", "The hyperfine field rests on the calculated magnetic order, leaves out its orbital and dipolar parts, which can be as large, and isn't given as a value. It has hardly been tested at this nucleus, and may be several times off.", "The isomer shift is against Ir metal, from the density at the nucleus by a straight line that is fitted to the measured shifts of 7 sites. So few sites make the known error itself unsure, and five of them are complex ions, which we calculated in salts of our own choice. We have compared this nucleus's splitting with measurement in only one oxide, where they agreed.", "Spin–orbit coupling is left out, which can move the gradients at and beside Ir, Te and I. In our tests it moved some heavy elements' by next to nothing, and Bi's in Bi₂Se₃ by over half.", "The gradients are those of the magnetic state, whose order, uneven filling of the orbitals or slight distortion can give a site a gradient or an asymmetry that the structure's symmetry forbids.", "In our repeats, our DFT code's and VASP's largest splittings of this nucleus differed by over a quarter in 8 of 34 crystals.", "The remaining notes are on the crystal's structure and ground state.", "r²SCAN+rVV10 can give a metal moments that are too large, or that the real one lacks, and can choose the wrong order."], "caution": "The crystal's structure or ground state is in some doubt; see the notes after the results.", "values": {"sites": {"Ir": {"isomer_shift_mm_per_s": 2.88, "contact_hyperfine_field_T": null}}}, "structure": {"cell": {"a": 8.545, "b": 14.608, "c": 8.591, "beta": 109.34}, "sites": [["Ba", "4i", 0.2308, 0, 0.7759], ["Ba", "8j", 0.2174, 0.1469, 0.2097], ["Ir", "2a", 0, 0, 0], ["Te", "4g", 0, 0.3335, 0], ["I", "2d", 0, 0.5, 0.5], ["I", "4h", 0, 0.1815, 0.5]], "relaxed_in": "r²SCAN+rVV10", "starting_structure": "a calculated one from the Alexandria database"}, "ground_state": {"method": "r²SCAN+rVV10", "program": "our DFT code", "energy_above_hull_meV_per_atom": 4, "magnetic_order": "ferromagnetic", "kind_of_order_is_decided_in_this_method": false}, "notes_on_the_results": {"notes": ["At Ir the calculation gives a contact hyperfine field of −89.6 T, counted as positive along the crystal's net spin moment.", "By Löwdin's projections, Ir's d orbitals hold 8.26 electrons, and dxy + dx²−y² − (dxz + dyz)/2 − dz² is −0.01, with z along the axis of Vzz. These counts move charge from anions to cations, so they compare only between sites with like neighbours, and to about 0.03 electron. A positive imbalance makes Vzz more positive, but uneven p orbitals, which aren't counted, often outweigh it.", "The remaining notes are on the crystal's structure and ground state.", "The magnetic order is undecided, since a rougher run with opposed spins, which are slight within the atomic spheres, ended near or below parallel spins and wasn't followed up.", "Spin–orbit coupling takes the ground state's density of states at the Fermi level from 0.51 to 0.37 per eV per atom."]}, "run_times": {"this_property": ["Our DFT code, r²SCAN+rVV10 single point with electric field gradients, 2 runs (12 atoms, spin-polarised, 800 eV cutoff): 5.5 min (192 k-points) and 20 min (448 k-points) on 16 vCPUs (Intel Xeon).", "Our DFT code, r²SCAN+rVV10 single point (12 atoms, 192 k-points, spin-polarised): 6.0 min on 16 vCPUs (Intel Xeon).", "Together these used 8.4 vCPU-hours."]}}